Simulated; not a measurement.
{"formula": "PbSe", "space_group": "Fm-3m", "property": "a dopant's or impurity's charge states, levels and formation energy", "of": {"defect": "B on Pb's site"}, "series": ["Guests on Pb's site in PbSe (Fm-3m)", "B on Pb's site in different crystals"], "results": {"r²SCAN+rVV10": {"method": {"name": "r²SCAN+rVV10 supercell at one k-point, searched from several starting structures in PBEsol, corrected for its size, and set against HSE06's band edges, with the energies of the states that are stable or nearly so from a larger supercell of 128 atoms at four k-points", "program": "VASP 6.6.1 for the supercells and the alignment of the band edges, and our DFT code for the host's permittivities, gap in HSE06 and competing phases, with our own scripts for the search, the relaxations and the size correction", "known_error": "As it's run here, 23 levels of single acceptors were 0.20 eV from measured ones on average, or 48% of their mean depth, and mostly too deep. It gave no value for 1 more, which may be the harder ones. For impurities of all sorts it missed our pass mark in Ge, since it lacked over a fifth of the levels and it often mistook the change from one guest to another: 29 levels were 24% of the gap off on average, and mostly too high. The tests of the method as it's run here weren't blind: the calculation, and our rules for which values count, were refined after results on those cases had been seen, though nothing was fitted to them. With earlier builds and no larger supercell, a blind test missed our pass mark on 15 acceptors, whose depths were 0.20 eV from measured ones on average (75% of the mean depth), and mostly too large. Formation energies were checked only for 8 interstitial 3d metals in Si, and were 0.43 eV (16%) from measured ones on average, and mostly too low.", "formation_energies": "They are VASP's, all lowered by 0.01 eV, which is our DFT code's difference from it on single points at a charge of +1, each with its own elements. That is because VASP's PAW files here are lighter."}, "values": {"host_band_gap_in_HSE06_eV": 0.72, "stable_charges": [1, 0], "transition_levels": [{"charges": "+1/0", "rests_on": "a hydrogen-like model with r²SCAN's band mass", "above_valence_band_eV": 0.72, "below_conduction_band_eV": 0.0, "kind": "shallow donor"}], "formation_energy_with_fermi_level_at_valence_band_top_eV": {"+1": 1.22, "0": 1.94}, "formation_energy_with_fermi_level_in_mid_gap_eV": 1.58, "growth_for_these_energies": {"favours_the_defect": "most", "chemical_potentials_from_elements_at_0_K_eV": {"B": -0.15, "Pb": -1.01}, "in_equilibrium_with": ["solid BSe from our own calculations"]}}, "bader_charges": {"method": "Bader's partition of r²SCAN+rVV10's density in our DFT code, on VASP's structures and spins, in units of e. They are usually much smaller than formal charges.", "by_the_cell's_charge": {"+1": {"guest": 0.91, "atom_that_it_replaces": 0.96, "nearest_neighbours": [{"element": "Se", "count": 3, "mean_charge": -0.82, "in_the_perfect_crystal": -0.96}]}}}, "second_code": {"method": "Our DFT code repeated the stable states in r²SCAN+rVV10 as single points on VASP's structures and spins, with its own PAW files and its own energies of the elements. It then searched each for a lower electronic state, with the spin free and the atoms held. The structures, the band edges, any change in a larger supercell and any hydrogen-like estimate are taken from the first calculation, so those aren't checked.", "formation_energy_from_the_elements_in_mid_gap": {"VASP_eV": 2.45, "dft_eV": 2.44, "difference_as_percent": -0.4}, "search_by_charge": {"+1": "It found no state more than 0.05 eV lower."}}}, "HSE06": {"method": {"name": "HSE06 supercell at one k-point, with the atoms relaxed from where r²SCAN+rVV10 left them after a search in PBEsol, and corrected for its size, with r²SCAN+rVV10's changes of energy in a larger supercell of 128 atoms at four k-points", "program": "Our DFT code, after the semilocal runs in VASP 6.6.1, with our own scripts for the search, the relaxations and the size correction", "known_error": "As it's run here, 22 levels of single acceptors were 0.12 eV from measured ones on average, or 29% of their mean depth. It gave no value for 2 more, which may be the harder ones. For impurities of all sorts it missed our pass mark in Ge, since it lacked over a fifth of the levels and it often mistook the change from one guest to another: 30 levels were 24% of the gap off on average, and mostly too high. The tests of the method as it's run here weren't blind: the calculation, and our rules for which values count, were refined after results on those cases had been seen, though nothing was fitted to them."}, "values": {"host_band_gap_eV": 0.72, "stable_charges": [1, 0], "transition_levels": [{"charges": "+1/0", "rests_on": "a hydrogen-like model with r²SCAN's band mass", "above_valence_band_eV": 0.72, "below_conduction_band_eV": 0.0, "kind": "shallow donor"}]}}, "DD-RSH-CAM": {"method": {"name": "DD-RSH-CAM supercell at one k-point, with the atoms relaxed from where r²SCAN+rVV10 left them after a search in PBEsol, and corrected for its size, with r²SCAN+rVV10's changes of energy in a larger supercell of 128 atoms at four k-points", "program": "Our DFT code, after the semilocal runs in VASP 6.6.1, with our own scripts for the search, the relaxations and the size correction", "known_error": "As it's run here, 20 levels of single acceptors were 0.53 eV from measured ones on average, or 122% of their mean depth, and mostly too deep. We count that as a miss. It gave no value for 4 more, which may be the harder ones. For impurities of all sorts it missed our pass mark in Ge, since it lacked over a fifth of the levels and it often mistook the change from one guest to another: 30 levels were 23% of the gap off on average, and mostly too high. The tests of the method as it's run here weren't blind: the calculation, and our rules for which values count, were refined after results on those cases had been seen, though nothing was fitted to them."}, "values": {"host_band_gap_eV": 0.54, "stable_charges": [1, 0], "transition_levels": [{"charges": "+1/0", "rests_on": "a hydrogen-like model with r²SCAN's band mass", "above_valence_band_eV": 0.54, "below_conduction_band_eV": 0.0, "kind": "shallow donor"}]}}}, "agreement": "The functionals r²SCAN+rVV10, HSE06 and DD-RSH-CAM agree that this defect can turn positive (a donor level), and that it is stable at a charge of +1 and 0. A level counts here however deep it is, and needn't dope the crystal. The one level that can be compared is (+1/0): r²SCAN+rVV10, HSE06 and DD-RSH-CAM make it shallow by the same hydrogen-like model, and differ by under 1% of the gap. These results aren't independent: the hybrids start from r²SCAN+rVV10's structures and spins, or from each other's, and try no other charge, and r²SCAN+rVV10 takes HSE06's band edges.", "formation_energy_from_the_elements_in_mid_gap": {"about": "The guest comes from its element at 0 K, and any atom that it replaces returns to its own, so no compound limits their chemical potentials. The Fermi level is in the middle of HSE06's gap, and each method has its own lowest charge there. The elements have r²SCAN's structures and magnetic orders in each method, but for weak moments and moves worth under 0.05 eV, and any change that r²SCAN found in a larger supercell is added in each. Unless it's noted otherwise, the r²SCAN and rev-vdW-DF2 values are VASP's, shifted by our DFT code's difference from it on single points in r²SCAN. The HSE06 value comes from the same code and supercells as its levels, with no dispersion forces. The rev-vdW-DF2 value comes from single points in VASP on r²SCAN's structures and spins, at each charge within 0.5 eV of the lowest in r²SCAN. HSE06's and rev-vdW-DF2's formation energies haven't been checked against measurements.", "r²SCAN+rVV10": {"program": "VASP, shifted towards our DFT code", "charge": 1, "energy_eV": 2.44}, "HSE06": {"program": "our DFT code", "charge": 1, "energy_eV": 2.09, "by_charge_with_fermi_level_at_valence_band_top_eV": {"+1": 1.73}}, "rev-vdW-DF2": {"program": "VASP, shifted towards our DFT code", "charge": 1, "energy_eV": 2.42}, "agreement": {"on_the_sign": "they agree", "spread_eV": 0.35, "spread_as_percent_of_the_mean_size": 15}}, "explaining_quantities": {"about": "These are for the first supercell, and the charges that came out stable, except those whose energy is only an estimate. Each functional relaxes from the last one's structure, and stops once it's predicted to gain under 8 meV more (16 in r²SCAN, after its first step), so distances may be a few hundredths of an Å off its own minimum, or still the last one's. One k-point can split bonds that should be equal, by as much as 6% for a soft centre in a narrow gap, and so a splitting of that size doesn't show a real distortion. A guest's move off its site may be false too. Orbitals are Kohn–Sham ones at the supercell's one k-point, which misses the band edges, and count from that functional's own valence-band top with no correction for the cell's charge, so they aren't transition levels. The nearest atoms needn't all be bonded.", "host_band_edges_on_r²SCAN+rVV10's_structure_with_the_mean_potentials_aligned": {"r²SCAN+rVV10": {"valence_band_top_eV": 0.0, "conduction_band_bottom_eV": 0.57}, "HSE06": {"valence_band_top_eV": -0.12, "conduction_band_bottom_eV": 0.61}}, "host_static_permittivity_in_r²SCAN_principal_values": [215.4, 215.4, 215.4], "r²SCAN+rVV10": {"moments_and_shares": "within VASP's atomic spheres", "nearest_atoms_of_the_replaced_atom_Å": {"Se": [3.07, 3.07, 3.07, 3.07, 3.07, 3.07]}, "by_charge": {"+1": {"nearest_atoms_Å": {"Se": [1.96, 1.98, 1.98], "Pb": [3.42, 3.42, 3.48]}, "guest_off_its_site_Å": 1.39, "largest_move_of_a_host_atom_Å": 0.65, "the_cell's_moment_μB": 0, "highest_filled_orbital": {"eV": -0.42, "percent_on_the_guest": 0}, "lowest_empty_orbital": {"eV": 0.89, "percent_on_the_guest": 2}}}}, "HSE06": {"moments_and_shares": "Hirshfeld's and Voronoi's, in our DFT code", "nearest_atoms_of_the_replaced_atom_Å": {"Se": [3.07, 3.07, 3.07, 3.07, 3.07, 3.07]}, "by_charge": {"+1": {"nearest_atoms_Å": {"Se": [1.95, 1.97, 1.97], "Pb": [3.4, 3.4, 3.45]}, "guest_off_its_site_Å": 1.42, "largest_move_of_a_host_atom_Å": 0.65, "the_cell's_moment_μB": 0, "highest_filled_orbital": {"eV": -0.47, "percent_on_the_guest": 0}, "lowest_empty_orbital": {"eV": 1.11, "percent_on_the_guest": 1}}}}, "DD-RSH-CAM": {"moments_and_shares": "Hirshfeld's and Voronoi's, in our DFT code", "nearest_atoms_of_the_replaced_atom_Å": {"Se": [3.07, 3.07, 3.07, 3.07, 3.07, 3.07]}, "by_charge": {"+1": {"nearest_atoms_Å": {"Se": [1.96, 1.97, 1.97], "Pb": [3.4, 3.4, 3.46]}, "guest_off_its_site_Å": 1.41, "largest_move_of_a_host_atom_Å": 0.65, "the_cell's_moment_μB": 0, "highest_filled_orbital": {"eV": -0.5, "percent_on_the_guest": 0}, "lowest_empty_orbital": {"eV": 0.92, "percent_on_the_guest": 1}}}}}, "structure": {"host": {"relaxed_in": "r²SCAN+rVV10", "relaxed_by": "our DFT code", "cell": {"a": 6.141}, "sites": [["Pb", "4a", 0, 0, 0], ["Se", "4b", 0.5, 0.5, 0.5]], "starting_structure": "a measured one from the Crystallography Open Database"}, "defect_in_r²SCAN+rVV10": {"supercell_vectors_Å": [[9.211, 0.0, -9.211], [0.0, 9.211, -9.211], [9.211, 9.211, 0.0]], "the_16_nearest_atoms_from_the_guest_by_charge_Å": {"+1": [["Se", -0.79, 1.62, -0.78], ["Se", 1.7, -0.71, -0.72], ["Se", -0.72, -0.7, 1.7], ["Pb", 2.34, 2.36, -0.77], ["Pb", -0.77, 2.36, 2.34], ["Pb", 2.39, -0.8, 2.39], ["Se", 2.23, 2.28, 2.24], ["Se", -0.83, -0.82, -3.99], ["Se", -3.99, -0.82, -0.82], ["Se", -0.87, -4.01, -0.86], ["Pb", -3.87, -0.78, 2.27], ["Pb", 2.27, -0.78, -3.87], ["Pb", -0.73, -3.9, 2.24], ["Pb", 2.24, -3.9, -0.73], ["Pb", -0.75, 2.22, -3.91], ["Pb", -3.91, 2.22, -0.75]]}}}, "notes": {"on all the methods": ["Charges from +1 to −1 were calculated, in a supercell of 54 atoms whose images lie 13.0 Å apart. There, at one mean-value k-point, away from Γ, VASP relaxed 20 defect structures with PBEsol, and then, with r²SCAN+rVV10, the best at each charge that the defect held. A relaxation stops, often at its first step in the second functional, once it is predicted to gain under 4 meV more in the first or 8 meV in the second (16 after its first step), and that gain is counted. One that runs out of steps may have up to 50 meV left. The size correction (after Kumagai and Oba) uses a static permittivity of over 200. Of the structures in PBEsol, 12 began from random distortions, at a charge of +1. Where PBEsol left other forms near the best there, the lowest few were relaxed in r²SCAN+rVV10 too. That stage found no clearly lower state that is counted.", "Only the nearest neighbours are listed, so longer bonds may be left out.", "Every value leaves out spin–orbit coupling, which in r²SCAN+rVV10 narrows the host's gap by 0.54 eV (95%).", "The host was relaxed with its symmetry kept. On a coarser k-mesh that both codes took, VASP's gap with the supercell's PAW files differs from our DFT code's in HSE06 by +0.020 eV (+2.7%), and in DD-RSH-CAM by +0.061 eV (+11.4%). The conduction-band bottom is set by our DFT code's gap, so depths below it from VASP's cells would change by as much against VASP's own.", "DD-RSH-CAM's share of exact exchange comes from the electronic permittivity in r²SCAN, and wasn't made self-consistent. Fitted to the screening in the random-phase approximation on r²SCAN's bands, its inverse range is 1.19 Å⁻¹.", "Spin–orbit coupling closes the host's gap in r²SCAN, or nearly does, and may invert its bands, so that gap's change may understate how far the edges move.", "The search can still miss a lower structure. In 91 settled defects of a random sample, twelve further random starting structures at each charge that they held lowered the least energy at some Fermi level by over 0.1 eV in 11, in r²SCAN's first supercell. The median of those falls was 0.4 eV (17% of the gap), and the largest 1.9 eV. Counting unstable charges too, 27 of 424 states fell by over 0.1 eV. This record's values include no such further random structures.", "To scale any error here, 0.1 eV is 14% of this crystal's gap in HSE06. The tests and other runs of ours that the methods' notes cite mostly used earlier builds of the programs."], "on r²SCAN+rVV10": ["Aligned by the mean electrostatic potential, HSE06's valence-band top lies 0.12 eV below r²SCAN+rVV10's, and its conduction-band bottom 0.03 eV above r²SCAN+rVV10's, whose gap is 0.57 eV with the supercell's settings. Unless it is said below, a deep level stays put while those edges move, so its depth changes by that edge's shift.", "With r²SCAN+rVV10, VASP also relaxed the states that are stable or nearly so in a larger supercell, of 128 atoms whose images lie 17.4 Å apart, and corrected them likewise. That changed their energies by +0.27 eV at +1. In that cell they and the perfect crystal were last relaxed with four k-points in place of one, which by itself changed their energies by up to 0.02 eV. The results include those changes, while the structures are the first cell's. Any other charge takes the change of the nearest one that was repeated. Counting from the valence-band top, the first cell alone gave (+1/0) shallow, under 0.01 eV from the conduction-band bottom by a hydrogen-like model. A still larger cell might move the formation energy by up to as much again, either way.", "The level (+1/0) is shallow: no deeper state of its electron was found by a search that began in PBEsol, and a hydrogen-like model with a calculated band mass of 0.17 free-electron masses binds it by under 0.01 eV.", "At a charge of +1, it has 3 Se at 1.97 Å, where Pb had 6 Se at 3.07 Å (of which 3 Se are now 4.15 to 4.19 Å away), and lies 1.4 Å off the site.", "The chemical potentials rest on energies at 0 K in r²SCAN+rVV10, by our DFT code, of the elements, the host and any competing phases, each relaxed within its symmetry and searched for lower magnetic states in small cells. Those phases were picked from lists of known and predicted crystals by earlier calculations and learned potentials' estimates, so one may have been missed. Unmeasured cells that seem to be only the host with a little of the guest weren't counted.", "The formation energy depends only on the difference between the two chemical potentials, and other pairs may give the same.", "The potentials depend on a compound of which our lists have no measured structure. If it isn't really so stable, the defect would usually cost less."], "on HSE06": ["Our DFT code then relaxed the perfect cell and two of the defect's structures in HSE06, on the same lattice but without dispersion forces. The perfect cell's atoms hardly moved. The valence-band top is the perfect cell's highest level, moved by HSE06's step from its k-point to the true top, and the gap of 0.7 eV is HSE06's by our DFT code.", "At each structure's end our DFT code searched for a lower electronic state, with the net spin free. The atoms were held in that search, so it can miss a state that is lower only once they have moved. For the states that count it found none more than 0.03 eV lower.", "With r²SCAN+rVV10, VASP also relaxed the states that are stable or nearly so in a larger supercell, of 128 atoms whose images lie 17.4 Å apart, and corrected them likewise. That changed their energies by +0.27 eV at +1. In that cell they and the perfect crystal were last relaxed with four k-points in place of one, which by itself changed their energies by up to 0.02 eV. HSE06 wasn't run in that cell, and its energies at those charges are given the same changes. Any other charge takes the change of the nearest one that was repeated.", "As the Fermi level rises through the gap, the defect's charge goes from +1 to 0. (+1/0) is shallow: no deeper state of its electron was found, and a hydrogen-like model with a calculated band mass of 0.17 free-electron masses binds it by under 0.01 eV. No negative state was found to be stable in the gap.", "Counting from the valence-band top, the study from r²SCAN+rVV10's energies, in the same gap, has (+1/0) shallow, under 0.01 eV from the conduction-band bottom by a hydrogen-like model.", "At a charge of +1, it has 3 Se at 1.96 Å, where Pb had 6 Se at 3.07 Å (of which 3 Se are now 4.21 to 4.25 Å away), and lies 1.4 Å off the site.", "In HSE06 some of the charge is in a band at a charge of 0, so that state is left out.", "The defect's own relaxation in HSE06 gained 0.02 eV at +1.", "These further numbers aren't settled. A state at a charge of 0 isn't counted, since some of the charge is in a band. If it is counted, then by HSE06's own states, at +1 and 0, (+1/0) lies 0.27 eV inside the conduction band. The energy of so spread an electron depends on the cell. At its one k-point, the perfect crystal's lowest empty level lies 0.36 eV above the conduction-band bottom, and the electron gains up to 0.08 eV by exchange with itself.", "A shallow level's depth isn't the hybrid's own, since the model takes the mass and permittivity that the study in r²SCAN used."], "on DD-RSH-CAM": ["Our DFT code then relaxed the perfect cell and two of the defect's structures in DD-RSH-CAM, on the same lattice but without dispersion forces. The perfect cell's atoms hardly moved. The valence-band top is the perfect cell's highest level, moved by DD-RSH-CAM's step from its k-point to the true top, and the gap of 0.5 eV is DD-RSH-CAM's by our DFT code. DD-RSH-CAM's share of exact exchange falls from 100% at short range to 6% at long range, which is the inverse of the crystal's electronic permittivity, and is half way between at 0.4 Å.", "At each structure's end our DFT code searched for a lower electronic state, with the net spin free. The atoms were held in that search, so it can miss a state that is lower only once they have moved. For the states that count it found none more than 0.03 eV lower.", "With r²SCAN+rVV10, VASP also relaxed the states that are stable or nearly so in a larger supercell, of 128 atoms whose images lie 17.4 Å apart, and corrected them likewise. That changed their energies by +0.27 eV at +1. In that cell they and the perfect crystal were last relaxed with four k-points in place of one, which by itself changed their energies by up to 0.02 eV. DD-RSH-CAM wasn't run in that cell, and its energies at those charges are given the same changes. Any other charge takes the change of the nearest one that was repeated.", "As the Fermi level rises through the gap, the defect's charge goes from +1 to 0. (+1/0) is shallow: no deeper state of its electron was found, and a hydrogen-like model with a calculated band mass of 0.17 free-electron masses binds it by under 0.01 eV. No negative state was found to be stable in the gap.", "Counting from the valence-band top, the study from r²SCAN+rVV10's energies, in HSE06's gap of 0.7 eV, has (+1/0) shallow, under 0.01 eV from the conduction-band bottom by a hydrogen-like model.", "At a charge of +1, it has 3 Se at 1.96 Å, where Pb had 6 Se at 3.07 Å (of which 3 Se are now 4.20 to 4.24 Å away), and lies 1.4 Å off the site.", "In DD-RSH-CAM some of the charge is in a band at a charge of 0, so that state is left out.", "The defect's own relaxation in DD-RSH-CAM gained 0.01 eV at +1.", "These further numbers aren't settled. A state at a charge of 0 isn't counted, since some of the charge is in a band. If it is counted, then by DD-RSH-CAM's own states, at +1 and 0, (+1/0) lies 0.26 eV inside the conduction band. The energy of so spread an electron depends on the cell. At its one k-point, the perfect crystal's lowest empty level lies 0.36 eV above the conduction-band bottom, and the electron gains up to 0.10 eV by exchange with itself.", "A shallow level's depth isn't the hybrid's own, since the model takes the mass and permittivity that the study in r²SCAN used."]}, "run_times": ["HSE06 single point, with a search for lower states, in our DFT code (54 atoms): 208 s on 8 vCPUs (AMD EPYC).", "HSE06 relaxation, with a search for lower states, in our DFT code, 3 runs (54 atoms): 107 to 782 s each on 8 vCPUs (AMD EPYC, Intel Xeon).", "HSE06 band edges of the host in our DFT code (2 atoms): 6 s on 16 vCPUs (AMD EPYC).", "DD-RSH-CAM single point, with a search for lower states, in our DFT code (54 atoms): 393 s on 8 vCPUs (AMD EPYC).", "DD-RSH-CAM relaxation, with a search for lower states, in our DFT code, 3 runs (54 atoms): 129 to 1,015 s each on 8 vCPUs (AMD EPYC, Intel Xeon).", "DD-RSH-CAM band edges of the host in our DFT code (2 atoms): 6 s on 16 vCPUs (AMD EPYC).", "HSE06 single point of a reference in our DFT code, 2 runs (1 to 12 atoms): 15 to 18 s each on 8 vCPUs (AMD EPYC).", "r²SCAN+rVV10 single point, with a search for lower states, in our DFT code, 2 runs (54 atoms): 60 to 92 s each on 8 vCPUs (AMD EPYC, Intel Xeon).", "r²SCAN+rVV10 single point of a reference in our DFT code, 2 runs (1 to 12 atoms): 3 to 4 s each on 8 vCPUs (AMD EPYC)."]}